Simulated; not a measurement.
{"material": "amorphous Si₆₀Al₂₁Ca₁₉ oxide", "family": "silicate glasses and oxynitrides", "design": {"base": "Si", "second": "Al", "second_percent": 21, "third": "Ca", "third_percent": 19, "fourth": null, "fourth_percent": 0, "nitrogen": 0}, "nominal_atomic_percent": {"Al": 7.76, "Ca": 7.02, "O": 63.03, "Si": 22.18}, "method": "One cell of this glass, which learned potentials quenched from the melt and DFT then relaxed. One cell's values scatter about the glass's. Springs kept the hot anions from pairing. So fast a quench leaves more disorder than a real glass has, and the composition may really crystallise or unmix. VASP then calculated the cells in r²SCAN+rVV10 at one k-point, without spin. A cell counts as relaxed if no force is over 0.15 eV/Å. A learned potential proposes how the ions follow a strain or a field, and directions in which it slides are pinned. That can leave one cell's modulus a fifth too high. The moduli are Voigt's averages, an upper bound. Neighbours are counted within 1.32 times the cation's usual distance to its three nearest anions, and their means are over the cations. The mean bond length averages each kind of bond's median. The formation energy is from the elements' crystals and molecules, whose runs had their own cutoff and k-meshes, with no correction. The electrons' responses are plain r²SCAN's. The spectrum is of independent electrons on a finer mesh, with the empty bands raised by HSE06's shift. Tauc's line is fitted where α is 30,000 to 200,000 per cm, and no gap is given where it ends well below the cells' lowest transitions. The index is at 633 nm, from ε∞ in a finite field, with that spectrum's dispersion.", "check_against_measurements": {"summary": "Against measurements on dense films and bulk glasses of oxides and oxynitrides, this method's mean error, and its root-mean-square error in a change, were: density 1% low and 5% (45 cases); Young's modulus 18% low and 21% (29 cases); index 1% high and 3% (34 cases); dielectric constant κ 3% low and 37% (76 cases); Tauc gap 13% low and 23% (31 cases, and 1 with no value). Over amorphous materials of all sorts, they were 1% high and 2% for 50 bond lengths, and 1% high and 13% for 53 coordination numbers. No formation energy or thermal conductivity was compared.", "properties": {"density": {"bar": "met", "least_change_taken_as_resolved": "12%"}, "Young's modulus": {"bar": "missed, with an error in a change of 21% (23% among films), against a bar of 11% and 64% for predicting no change", "least_change_taken_as_resolved": "26%"}, "refractive index": {"bar": "missed, with an error in a change of 4.1% among films, against a bar of 3.5% and 19% for predicting no change", "least_change_taken_as_resolved": "7%"}, "dielectric constant κ": {"bar": "missed, with an error in a change of 37% (45% among films), against a bar of 15% and 90% for predicting no change", "least_change_taken_as_resolved": "57%"}, "Tauc gap": {"bar": "missed, with an error in a change of 23%, against a bar of 9% and 39% for predicting no change", "least_change_taken_as_resolved": "26%"}, "mean bond length": {"bar": "missed, with an error in a change of 2.7% among films, against a bar of 2% and 22% for predicting no change", "least_change_taken_as_resolved": "4%"}, "mean coordination number": {"bar": "missed, with an error in a change of 13% (15% among films), against a bar of 10% and 69% for predicting no change", "least_change_taken_as_resolved": "17%"}}}, "atoms_in_the_cell": {"Al": 8, "Ca": 7, "O": 63, "Si": 22}, "density_g_per_cm3": 2.618, "youngs_modulus_gpa": 80.31, "mean_coordination": 4.486, "mean_bond_length_angstrom": 1.856, "formation_energy_ev_per_atom": -3.082, "static_dielectric_constant": 6.293, "refractive_index": 1.57, "tauc_gap_ev": 6.557, "bulk_modulus_gpa": 50.082, "shear_modulus_gpa": 32.574, "electronic_dielectric_constant": 2.433, "hse06_gap_between_levels_at_gamma_ev": 5.616, "failures": [], "structure_from_the_learned_potential": {"cubic_cell_side_angstrom": 11.058, "positions_angstrom": {"Al": [[0.572, 2.169, 7.439], [10.758, 4.814, 8.532], [7.643, 1.653, 1.629], [4.819, 2.049, 0.492], [9.686, 3.148, 5.831], [7.695, 5.207, 4.576], [0.231, 3.515, 2.672], [2.855, 6.937, 2.331]], "Ca": [[0.058, 10.817, 9.472], [1.725, 3.318, 10.438], [8.083, 5.201, 11.028], [4.927, 6.477, 4.692], [7.738, 0.512, 9.151], [7.43, 8.561, 6.44], [10.464, 8.973, 4.106]], "O": [[3.523, 3.693, 8.483], [5.973, 2.397, 1.894], [1.939, 10.466, 7.433], [4.672, 7.015, 2.502], [2.854, 5.488, 6.527], [10.749, 2.707, 4.254], [4.064, 9.6, 8.393], [5.131, 7.261, 10.887], [1.82, 0.934, 3.64], [2.66, 6.764, 4.199], [0.432, 6.173, 5.463], [9.942, 6.121, 7.729], [2.879, 8.315, 1.224], [0.046, 2.777, 1.022], [1.036, 1.806, 9.03], [1.199, 9.886, 2.387], [3.79, 10.144, 3.508], [9.253, 4.948, 5.359], [7.219, 6.841, 4.12], [10.608, 5.079, 2.589], [10.844, 9.492, 6.499], [9.892, 6.338, 0.319], [6.14, 10.895, 4.297], [8.22, 0.904, 3.09], [7.975, 2.774, 5.902], [5.766, 2.743, 7.344], [4.483, 4.246, 3.032], [7.109, 7.243, 1.549], [1.447, 5.096, 8.847], [3.938, 6.22, 8.82], [9.445, 7.35, 2.742], [1.529, 1.849, 6.026], [4.082, 10.853, 5.979], [5.312, 8.596, 5.263], [10.081, 1.494, 6.734], [10.058, 3.902, 9.908], [1.699, 9.55, 4.82], [2.662, 5.429, 1.471], [8.48, 10.498, 5.437], [3.837, 1.167, 8.219], [6.004, 7.767, 8.446], [5.674, 2.613, 4.651], [0.756, 7.404, 1.966], [10.721, 0.171, 4.845], [9.269, 7.575, 5.604], [6.08, 9.843, 10.098], [4.448, 0.371, 0.555], [6.389, 4.861, 5.75], [0.628, 9.288, 10.913], [9.601, 1.223, 10.344], [7.198, 4.234, 3.207], [7.071, 0.397, 0.573], [8.482, 2.973, 0.811], [9.287, 10.584, 7.943], [1.975, 7.877, 6.652], [5.648, 9.298, 1.536], [3.454, 3.043, 0.882], [6.524, 10.222, 7.64], [5.399, 2.398, 9.927], [6.446, 5.376, 9.587], [1.921, 3.496, 3.028], [7.996, 9.285, 3.281], [10.828, 3.73, 7.136]], "Si": [[0.703, 1.429, 4.719], [5.637, 9.358, 8.623], [9.814, 10.91, 6.416], [4.841, 10.047, 4.781], [4.662, 2.528, 8.499], [9.857, 2.654, 10.996], [2.918, 5.182, 8.151], [5.835, 3.372, 3.226], [9.994, 6.265, 6.122], [2.211, 10.434, 3.532], [5.513, 7.699, 1.319], [1.374, 9.355, 6.399], [10.467, 6.444, 1.768], [5.416, 6.549, 9.444], [7.704, 10.756, 4.002], [1.356, 8.794, 1.135], [7.882, 7.695, 2.91], [1.967, 6.57, 5.653], [3.108, 4.047, 2.138], [5.746, 10.504, 0.483], [6.448, 3.223, 5.967], [3.541, 10.837, 7.49]]}}, "structure_relaxed_by_dft": {"cubic_cell_side_angstrom": 11.042, "positions_angstrom": {"Al": [[0.585, 2.176, 7.441], [10.738, 4.825, 8.529], [7.626, 1.656, 1.621], [4.793, 2.032, 0.507], [9.676, 3.145, 5.834], [7.685, 5.201, 4.566], [0.213, 3.514, 2.684], [2.844, 6.922, 2.318]], "Ca": [[0.054, 10.801, 9.459], [1.706, 3.341, 10.44], [8.06, 5.208, 11.035], [4.927, 6.47, 4.67], [7.731, 0.497, 9.136], [7.425, 8.558, 6.426], [10.459, 8.97, 4.089]], "O": [[3.503, 3.685, 8.48], [5.954, 2.384, 1.895], [1.92, 10.457, 7.426], [4.666, 6.983, 2.486], [2.848, 5.467, 6.512], [10.725, 2.707, 4.262], [4.047, 9.577, 8.375], [5.134, 7.239, 10.859], [1.825, 0.94, 3.629], [2.661, 6.751, 4.18], [0.429, 6.166, 5.446], [9.927, 6.128, 7.717], [2.893, 8.308, 1.214], [0.035, 2.774, 1.037], [1.039, 1.815, 9.036], [1.195, 9.864, 2.384], [3.794, 10.127, 3.494], [9.235, 4.94, 5.361], [7.215, 6.831, 4.106], [10.572, 5.077, 2.588], [10.822, 9.462, 6.475], [9.893, 6.333, 0.303], [6.133, 10.891, 4.292], [8.214, 0.921, 3.083], [7.971, 2.756, 5.913], [5.754, 2.74, 7.345], [4.47, 4.237, 3.039], [7.111, 7.218, 1.538], [1.442, 5.107, 8.842], [3.941, 6.211, 8.8], [9.446, 7.364, 2.717], [1.544, 1.86, 6.027], [4.066, 10.837, 5.968], [5.309, 8.585, 5.253], [10.087, 1.489, 6.734], [10.055, 3.901, 9.903], [1.709, 9.543, 4.813], [2.653, 5.411, 1.46], [8.475, 10.489, 5.426], [3.834, 1.161, 8.215], [6.002, 7.756, 8.418], [5.669, 2.591, 4.65], [0.78, 7.384, 1.961], [10.723, 0.173, 4.843], [9.253, 7.57, 5.573], [6.062, 9.828, 10.075], [4.428, 0.352, 0.559], [6.377, 4.849, 5.736], [0.626, 9.274, 10.893], [9.582, 1.22, 10.333], [7.185, 4.226, 3.2], [7.058, 0.393, 0.575], [8.454, 2.981, 0.802], [9.278, 10.56, 7.933], [1.977, 7.861, 6.638], [5.655, 9.271, 1.534], [3.424, 3.014, 0.907], [6.508, 10.219, 7.618], [5.378, 2.395, 9.932], [6.463, 5.364, 9.547], [1.9, 3.511, 3.057], [7.984, 9.281, 3.272], [10.813, 3.732, 7.138]], "Si": [[0.718, 1.437, 4.718], [5.623, 9.344, 8.601], [9.809, 10.892, 6.405], [4.836, 10.037, 4.771], [4.65, 2.526, 8.499], [9.837, 2.655, 10.985], [2.911, 5.177, 8.14], [5.821, 3.358, 3.227], [9.976, 6.263, 6.108], [2.214, 10.421, 3.519], [5.51, 7.673, 1.309], [1.371, 9.337, 6.388], [10.461, 6.441, 1.758], [5.424, 6.534, 9.413], [7.698, 10.754, 3.995], [1.366, 8.78, 1.127], [7.88, 7.691, 2.9], [1.968, 6.553, 5.635], [3.091, 4.035, 2.151], [5.735, 10.479, 0.483], [6.439, 3.207, 5.967], [3.526, 10.824, 7.48]]}}, "run_times": ["melt and quench on the learned potential PET-MAD-S 1.6 (with VASP's single points, to correct its pressure), 6 runs (100 to 103 atoms): 8,034 to 9,471 s each on 4 vCPUs (AMD EPYC).", "r²SCAN+rVV10 relaxation in VASP, 6 runs (100 to 103 atoms): 300 to 933 s each on 16 vCPUs (AMD EPYC, Intel Xeon).", "r²SCAN response to a field in VASP, 4 runs (100 to 103 atoms): 1,012 to 2,782 s each on 16 vCPUs (AMD EPYC, Intel Xeon).", "r²SCAN+rVV10 force constants in VASP, 4 runs (100 to 103 atoms): 417 to 957 s each on 16 vCPUs (AMD EPYC, Intel Xeon).", "r²SCAN+rVV10 elastic constants in VASP, 6 runs (100 to 103 atoms): 834 to 1,342 s each on 16 vCPUs (AMD EPYC).", "HSE06 levels in VASP, 4 runs (100 to 103 atoms): 124 to 189 s each on 16 vCPUs (AMD EPYC, Intel Xeon).", "r²SCAN optical spectrum in VASP, 4 runs (100 to 103 atoms): 359 to 600 s each on 16 vCPUs (AMD EPYC, Intel Xeon).", "r²SCAN response to a field in VASP (again, by damped steps, as the Born charges had missed their sum rule), 2 runs (100 atoms): 1,764 to 2,499 s each on 16 vCPUs (AMD EPYC)."]}